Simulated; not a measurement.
{"conductor": "Mo (bcc)", "boundary": "Σ5 (001) twist boundary", "disorientation_deg": 36.9, "guest": "Ru", "series": ["The resistance that guests add to the Σ5 (001) twist boundary of Mo (bcc)", "The resistance that Ru adds to conductors' grain boundaries"], "method": "Landauer transmission at zero bias between two semi-infinite perfect crystals, from plane-wave PAW DFT in our DFT code, in r²SCAN, PBEsol and LAK (the meta-GGA of Lebeda, Aschebrock and Kümmel), all on one structure. The junction's potential comes from a slab of 166 atoms, with about 15 Å or more of each crystal, k-points that span 38 Å or more, a Gaussian smearing of 0.1 eV and no search for lower electronic states. Each crystal's potential comes from a bulk run of its own. The plane waves fade out smoothly around 450 eV in r²SCAN, 360 eV in PBEsol and 570 eV in LAK. The conductance per area, G, is averaged over the electrons' energies at 300 K, with the atoms at rest, and is summed over 601 inequivalent k-points in r²SCAN, which the program refined. With G₁ and G₂ the perfect crystals' ballistic conductances, the specific resistance is 1/G − (1/G₁ + 1/G₂)/2, a formula that takes the arriving electrons' directions to be randomised. 1 fΩ m² is 10⁻¹⁵ Ω m². Those sizes and methods are of the cell with 2.01 guests per nm². The clean boundary has the same cutoffs, in its own repeat.", "structure_found_by": "The clean boundary is flat, ordered and at 0 K. 1,030 trials on interatomic potentials, ranked by the learned potential PET-MAD, proposed its forms. r²SCAN relaxed the best in a periodic bicrystal, whose boundaries are about 13 Å apart, and this is the lowest that ended soundly, or the simplest that ties with it. It was then set between two perfect crystals at r²SCAN's lattice, which were held at the offset of that bicrystal's grains, and r²SCAN relaxed the 21 Å between them again, in a slab with about 7 Å or more of each. At 1.01 guests per nm², a learned potential proposed the guest's sites, r²SCAN relaxed 7 of them, and the lowest sound one was taken. Each denser cell starts from that site in a smaller repeat, with no new search, so it needn't be the lowest form at its coverage, and whether it would form wasn't calculated. Every cell was relaxed as a bicrystal with guests at one of its two boundaries, whose grains could part and slide, and then between perfect crystals as the clean one was. The guests are an ordered array, and not a random one. The dilute guest had no moment over 0.1 μB, so no cell has spin.", "tests": "On 15 ordered grain boundaries in 11 conductors, 25 Å of each crystal in the slab changed the resistance by at most 0.5%. Relaxing a region about 10 Å thicker around each of those boundaries changed its resistance by at most 2%. As a second code, SIESTA with TBtrans repeated 200 of our smaller ordered boundaries in PBEsol, on the same structures and by the same formula. Of those, 95 had a guest, and 183 were drawn at random. It gave no result on 2 more. Our DFT code's whole resistance differed from SIESTA's by a median 1.3%, and by at most 20%. In seven null tests, in which the guest was the host's own atom in a shaken supercell, the resistance came within 1.5% of the clean boundary's, and our margin for a real change is twice that. Without the refined run, what the guests add in the main method moved by a median 0.2% of the clean boundary's resistance, and by at most 3%, in 51 cells of 19 cases. A null test at copper's coherent twin was then 3.6% off, so without that run the margin is 7% at a boundary that reflects under a tenth.", "lab_check": "We found no usable measurement of what a known amount of an impurity adds to a boundary's resistance. On elemental metals' clean boundaries this method missed its lab check, as in earlier studies, since real polycrystals resisted up to several times as much.", "the_dilute_site": {"about": "In r²SCAN, PBEsol and RPBE, on r²SCAN's structures, scaled to each method's lattice, at a fixed length and at 0 K. A negative energy favours the boundary over the guest's lowest site in the bulk. In 20 tests, twice the area moved such an energy by about 0.04 eV on average (3 to 6% of the mean size), and by 0.2 eV at most. The lab check above isn't of these energies.", "sort": "in place of Mo", "distance_from_the_boundary's_plane_A": 0.43, "segregation_energy_eV": {"r²SCAN": -1.13, "PBEsol": -1.09, "RPBE": -1.06}}, "by_coverage": [{"guests_per_nm2": 1.01, "guests'_spacing_along_their_rows_and_between_those_A": [10.0, 9.9], "doubts": ["Some of these results are doubtful; see the notes after them."], "results": {"r²SCAN": {"specific_resistance_fOhm_m2": 1.15, "conductance_per_fOhm_m2": 0.5105, "perfect_crystal's_ballistic_conductance_per_fOhm_m2": 1.24, "percent_of_channels_reflected": 58.7, "percent_that_must_reflect_for_want_of_a_channel_at_the_same_wavevector_of_this_cell": 4.0, "program's_estimate_of_the_k_sum's_error_in_the_conductance_percent": 0.8}, "PBEsol": {"specific_resistance_fOhm_m2": 1.1, "conductance_per_fOhm_m2": 0.5306, "perfect_crystal's_ballistic_conductance_per_fOhm_m2": 1.27, "percent_of_channels_reflected": 58.3, "percent_that_must_reflect_for_want_of_a_channel_at_the_same_wavevector_of_this_cell": 4.0, "program's_estimate_of_the_k_sum's_error_in_the_conductance_percent": 0.7}, "LAK": {"specific_resistance_fOhm_m2": 1.23, "conductance_per_fOhm_m2": 0.4845, "perfect_crystal's_ballistic_conductance_per_fOhm_m2": 1.2, "percent_of_channels_reflected": 59.5, "percent_that_must_reflect_for_want_of_a_channel_at_the_same_wavevector_of_this_cell": 3.0, "program's_estimate_of_the_k_sum's_error_in_the_conductance_percent": 0.9}}, "clean_boundary's_specific_resistance_fOhm_m2": {"r²SCAN": 1.12, "PBEsol": 1.07, "LAK": 1.19}, "added_resistance_fOhm_m2": {"r²SCAN": 0.03, "PBEsol": 0.03, "LAK": 0.04}, "added_as_percent_of_the_clean": {"r²SCAN": 3, "PBEsol": 3, "LAK": 3}, "agreement": "The change is within our margin of 3% in some of the methods.", "in_r²SCAN": {"guest's_neighbours_within_1.25_times_its_shortest_bonds_A": {"Mo": [2.47, 2.56, 2.65, 2.68, 2.69, 2.74, 2.86, 2.93, 2.95, 3.0]}, "widening_over_the_clean_boundary_A": -0.02, "grains'_slide_from_the_start_A": 0.02, "largest_change_in_a_distance_under_3.5_A_from_the_start_A": 0.05, "guest's_Bader_charge_e": -0.88}, "notes_on_the_results": {"doubts": ["In r²SCAN and PBEsol and LAK this cell or the clean one lacks the second, refined self-consistent run, so their difference is less sure.", "In the transmission's longer slab r²SCAN leaves a force of 0.11 eV/Å on a relaxed atom."]}}, {"guests_per_nm2": 2.01, "guests'_spacing_along_their_rows_and_between_those_A": [7.0, 7.1], "doubts": ["Some of these results are doubtful; see the notes after them."], "results": {"r²SCAN": {"specific_resistance_fOhm_m2": 1.2, "conductance_per_fOhm_m2": 0.4981, "perfect_crystal's_ballistic_conductance_per_fOhm_m2": 1.24, "percent_of_channels_reflected": 59.7, "percent_that_must_reflect_for_want_of_a_channel_at_the_same_wavevector_of_this_cell": 7.0, "program's_estimate_of_the_k_sum's_error_in_the_conductance_percent": 0.9}, "PBEsol": {"specific_resistance_fOhm_m2": 1.14, "conductance_per_fOhm_m2": 0.5194, "perfect_crystal's_ballistic_conductance_per_fOhm_m2": 1.27, "percent_of_channels_reflected": 59.2, "percent_that_must_reflect_for_want_of_a_channel_at_the_same_wavevector_of_this_cell": 7.0, "program's_estimate_of_the_k_sum's_error_in_the_conductance_percent": 0.8}, "LAK": {"specific_resistance_fOhm_m2": 1.28, "conductance_per_fOhm_m2": 0.4726, "perfect_crystal's_ballistic_conductance_per_fOhm_m2": 1.2, "percent_of_channels_reflected": 60.5, "percent_that_must_reflect_for_want_of_a_channel_at_the_same_wavevector_of_this_cell": 6.0, "program's_estimate_of_the_k_sum's_error_in_the_conductance_percent": 0.8}}, "clean_boundary's_specific_resistance_fOhm_m2": {"r²SCAN": 1.12, "PBEsol": 1.07, "LAK": 1.19}, "added_resistance_fOhm_m2": {"r²SCAN": 0.08, "PBEsol": 0.07, "LAK": 0.09}, "added_as_percent_of_the_clean": {"r²SCAN": 7, "PBEsol": 7, "LAK": 8}, "agreement": "All 3 methods with a value have it raise the resistance, by 7% to 8%.", "in_r²SCAN": {"guest's_neighbours_within_1.25_times_its_shortest_bonds_A": {"Mo": [2.46, 2.55, 2.64, 2.68, 2.7, 2.76, 2.84, 2.93, 2.94, 3.01]}, "widening_over_the_clean_boundary_A": -0.04, "grains'_slide_from_the_start_A": 0.04, "largest_change_in_a_distance_under_3.5_A_from_the_start_A": 0.09, "guest's_Bader_charge_e": -0.88}, "notes_on_the_results": {"doubts": ["In r²SCAN and PBEsol and LAK this cell or the clean one lacks the second, refined self-consistent run, so their difference is less sure.", "In the transmission's longer slab r²SCAN leaves a force of 0.11 eV/Å on a relaxed atom."]}}], "the_boundary": {"about": "In r²SCAN, for the clean boundary in the periodic bicrystal. A bond joins atoms within 3.8 Å. An atom is disturbed if its neighbours lie, as a root mean square, over a tenth of the shortest bond from their places in either grain.", "lattice_constants_A": [3.151, 3.151, 3.151], "energy_J_m2": 2.285, "excess_volume_A3_per_A2": 0.18, "repeat's_area_A2": 49.6, "the_boundary's_plane_is": "no mirror or glide plane", "disturbed_atoms_per_nm2": 36.3, "net_bonds_missing_per_nm2": 8.1, "shortest_distances_A": {"bicrystal": {"Mo–Mo": 2.51}, "bulk": {"Mo–Mo": 2.73}}}, "structure_at_2.01_guests_per_nm2": {"guest's_place_among_the_atoms_between_counted_from_0": 30, "repeat_in_the_plane_A": [[4.9818, -4.9818, 0.0], [4.9818, 4.9818, 0.0]], "lower_crystal": {"fills_the_heights_below_A": 2.611, "vectors_A": [[2.9891, -0.9964, 0.0], [0.9964, 2.9891, 0.0], [-1.9927, -0.9964, 1.5754]], "atoms_A": [["Mo", 4.486, -1.493, 6.549]]}, "atoms_between_A": [["Mo", 8.47, 0.501, 3.403], ["Mo", 4.485, -1.493, 3.4], ["Mo", 5.482, 1.496, 3.398], ["Mo", 1.495, -0.497, 3.4], ["Mo", 2.493, 2.492, 3.403], ["Mo", 6.478, -0.496, 4.974], ["Mo", 2.496, -2.492, 4.965], ["Mo", 3.486, 0.499, 4.968], ["Mo", 4.487, 3.486, 4.976], ["Mo", 5.482, -3.486, 4.968], ["Mo", 1.494, -0.497, 6.543], ["Mo", 4.488, -1.495, 6.547], ["Mo", 5.482, 1.494, 6.547], ["Mo", 2.493, 2.495, 6.56], ["Mo", 8.469, 0.495, 6.556], ["Mo", 5.483, -3.489, 8.115], ["Mo", 2.501, -2.491, 8.103], ["Mo", 3.485, 0.5, 8.112], ["Mo", 6.478, -0.491, 8.147], ["Mo", 4.489, 3.475, 8.154], ["Mo", 1.484, -0.484, 9.677], ["Mo", 5.478, 1.504, 9.681], ["Mo", 4.515, -1.507, 9.684], ["Mo", 8.457, 0.452, 9.697], ["Mo", 7.479, -2.446, 9.706], ["Mo", 2.602, -2.436, 11.163], ["Mo", 3.38, 0.447, 11.18], ["Mo", 5.476, -3.519, 11.197], ["Mo", 6.334, -0.366, 11.361], ["Mo", 4.647, 3.317, 11.387], ["Ru", 7.395, -2.3, 12.645], ["Mo", 8.514, 0.221, 12.693], ["Mo", 4.521, -1.821, 12.993], ["Mo", 1.506, -0.169, 13.007], ["Mo", 4.28, 0.946, 13.481], ["Mo", 6.759, 2.022, 13.491], ["Mo", 6.178, -0.204, 14.767], ["Mo", 4.871, 3.184, 14.772], ["Mo", 2.01, 1.918, 14.953], ["Mo", 4.11, -3.874, 14.974], ["Mo", 3.038, -0.991, 15.02], ["Mo", 6.987, 1.983, 16.444], ["Mo", 4.07, 1.014, 16.449], ["Mo", 5.042, -1.981, 16.462], ["Mo", 1.052, -0.01, 16.461], ["Mo", 8.026, -0.985, 16.476], ["Mo", 5.026, 2.997, 18.0], ["Mo", 6.039, -0.001, 17.998], ["Mo", 4.04, -3.977, 18.046], ["Mo", 2.048, 1.989, 18.045], ["Mo", 3.041, -0.993, 18.054], ["Mo", 7.025, 1.992, 19.592], ["Mo", 8.025, -0.995, 19.602], ["Mo", 4.043, 0.999, 19.596], ["Mo", 5.035, -1.988, 19.601], ["Mo", 1.051, -0.002, 19.6], ["Mo", 6.032, 0.001, 21.176], ["Mo", 5.036, 2.992, 21.176], ["Mo", 4.038, -3.981, 21.186], ["Mo", 3.044, -0.995, 21.188], ["Mo", 2.049, 1.992, 21.186], ["Mo", 5.036, -1.99, 22.748], ["Mo", 4.039, 0.999, 22.747], ["Mo", 8.025, -0.995, 22.75], ["Mo", 7.029, 1.994, 22.746], ["Mo", 1.05, 0.001, 22.748]], "upper_crystal": {"fills_the_heights_above_A": 23.541, "vectors_A": [[2.9891, 0.9964, 0.0], [-0.9964, 2.9891, 0.0], [-0.9964, -1.9927, 1.5754]], "atoms_A": [["Mo", 7.028, 1.994, 19.602]]}}, "run_times": ["r²SCAN relaxation between two leads, in our DFT code (106 atoms): 16 s on one H200.", "r²SCAN relaxation of a bicrystal and its third vector, in our DFT code, 4 runs (82 to 164 atoms): 85 to 361 s each on 32 vCPUs (AMD EPYC, AMD EPYC 9755, Intel Xeon).", "r²SCAN relaxation between two leads, in our DFT code, 2 runs (106 to 212 atoms): 270 to 772 s each on 32 vCPUs (AMD EPYC 9755, Intel Xeon).", "r²SCAN transmission in our DFT code (332 atoms): 725 s on one H100.", "PBEsol transmission in our DFT code (332 atoms): 593 s on one H100.", "LAK transmission in our DFT code, 2 runs (166 to 332 atoms): 234 to 868 s each on one H100.", "r²SCAN transmission in our DFT code, 2 runs (166 atoms): 2,999 to 4,591 s each on 32 vCPUs (AMD EPYC 9755).", "PBEsol transmission in our DFT code, 2 runs (166 atoms): 3,029 to 5,648 s each on 32 vCPUs (AMD EPYC 9755, Intel Xeon).", "LAK transmission in our DFT code (166 atoms): 3,528 s on 32 vCPUs (AMD EPYC 9755)."]}